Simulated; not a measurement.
{"formula": "Sr2Ca6IrAu", "space_group": "Fm-3m", "property": "plasma frequency and Fermi velocity", "method": {"name": "r²SCAN", "program": "The DFT code and BoltzTraP2 26.3.1", "known_error": "In our tests on 28 metals, its plasma frequencies missed the measured ones by 13% in the median and were mostly too high, most of all in the magnets Fe and FeSn, at 1.7 and 2.6 times the measured."}, "notes": ["BoltzTraP2 interpolated the bands from 969 irreducible k-points. The sums over the Fermi surface are at 300 K, without spin–orbit coupling. The plasma frequency is Drude's, unscreened. All electrons are taken to have one mean free path λ, which isn't calculated. Correlations that make electrons heavier are left out."], "values": {"plasma_frequency_eV": 3.09, "rms_fermi_velocity_1e5_m_per_s": 4.53, "resistivity_times_mean_free_path_1e-16_ohm_m2": 25.1}, "structure": {"cell": {"a": 11.512}, "sites": [["Sr", "8c", 0.25, 0.25, 0.25], ["Ca", "24e", 0.2417, 0, 0], ["Ir", "4a", 0, 0, 0], ["Au", "4b", 0.5, 0.5, 0.5]], "relaxed_in": "r²SCAN", "starting_structure": "a calculated one from the Alexandria database"}, "ground_state": {"method": "r²SCAN", "program": "dft", "energy_above_hull_meV_per_atom": 36, "magnetic_order": "none"}, "notes_on_the_results": {"notes": ["On their own k-mesh, these sums have 0.68 states per eV and atom at the Fermi level."]}, "run_times": {"this_property": ["r²SCAN single point with band energies, 2 runs (10 atoms, 5×5×5 k-mesh): 12 s (bands at 16 k-points) and 15 s (bands at 29 k-points) on 4 vCPUs (AMD EPYC).", "r²SCAN single point with band energies, 9 runs (10 atoms, 5×5×5 k-mesh): from 9 s (bands at 72 k-points) to 32 s (bands at 969 k-points) on 16 vCPUs (AMD EPYC), summing to 2.7 min.", "BoltzTraP2, band interpolation and Boltzmann transport, 6 runs (10 atoms, 6 bands): from 4 s (16 irreducible k-points) to 23 s (969 irreducible k-points) on 4 vCPUs (AMD EPYC), summing to 49 s.", "Together these used 49 vCPU-minutes."]}}